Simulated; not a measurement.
{"formula": "La4GaSn3", "space_group": "Pmm2", "property": "Bader charges", "method": {"name": "r²SCAN, with Bader's analysis of the density", "program": "our DFT code", "known_error": "In our tests on over 100 crystals, our DFT code's and VASP's mean charges of an element differed by 0.01 e in the median, and by about 0.3 e at most, in perchlorates, where our DFT code's match a calculation with all the electrons."}, "notes": ["Sites are numbered by element in the order of the structure's list, and are given only where an element's atoms differ by 0.05 e or more.", "A Bader charge is not an oxidation state: in a salt it's usually smaller, and in an alloy it also counts how the atoms share the space.", "Our own script averages the atoms' charges, and gives any maximum of the density on a bond between two like atoms of a non-metal or metalloid to those atoms.", "Electrons between the atoms, as in an electride, count as an atom's unless the density has a maximum there.", "The values leave out spin–orbit coupling.", "The remaining notes are on the crystal's structure and ground state.", "r²SCAN can give a metal moments that are too large, or that the real one lacks, and can choose the wrong order."], "values": {"mean_charges_e": {"La": 1.3, "Ga": -1.18, "Sn": -1.33}, "charges_of_unlike_sites_e": {"Sn1": -1.29, "Sn2": -1.41, "Sn3": -1.3}, "mean_basin_volumes_Å3": {"La": 27.0, "Ga": 31.0, "Sn": 37.1}}, "structure": {"cell": {"a": 4.417, "b": 4.758, "c": 11.93}, "sites": [["La", "1a", 0, 0, 0], ["La", "1b", 0, 0.5, 0.488], ["La", "1c", 0.5, 0, 0.7121], ["La", "1d", 0.5, 0.5, 0.2173], ["Ga", "1a", 0, 0, 0.2751], ["Sn", "1b", 0, 0.5, 0.7688], ["Sn", "1c", 0.5, 0, 0.4249], ["Sn", "1d", 0.5, 0.5, 0.9377]], "relaxed_in": "r²SCAN", "starting_structure": "a calculated one from the Alexandria database"}, "ground_state": {"method": "r²SCAN", "program": "our DFT code", "energy_above_hull_meV_per_atom": 33, "magnetic_order": "antiferromagnetic"}, "run_times": {"this_property": ["Our DFT code, r²SCAN single point with Bader charges (16 atoms, 216 k-points, spin-polarised): 1.9 min on 16 vCPUs (AMD EPYC)."]}}